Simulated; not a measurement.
{"formula": "K7O2BrCl2", "space_group": "I4/mmm", "property": "spin–orbit splittings at the band edges", "method": {"name": "r²SCAN with spin–orbit coupling", "program": "dft", "known_error": "In our tests on 11 semiconductors with no atom heavier than tellurium, r²SCAN's split-off energies were typically 5% under the measured ones (in Carrier and Wei, arXiv:cond-mat/0403409), while its gaps are usually too narrow, and its spin splittings have had only one test against measurement (Sakano et al., arXiv:1205.3005)."}, "notes": ["The bands, and so the gap, were made self-consistent with spin–orbit coupling, with no atom moved.", "The crystal has an inversion, which with time reversal keeps every level twofold, so no band's spins are split.", "The remaining notes are on the crystal's structure and ground state.", "The gap in r²SCAN+rVV10 is typically 20 to 30% too narrow, by our tests."], "structure": {"cell": {"a": 5.094, "c": 25.925}, "sites": [["K", "2a", 0, 0, 0], ["K", "4e", 0, 0, 0.1965], ["K", "8g", 0, 0.5, 0.0986], ["O", "4e", 0, 0, 0.1004], ["Br", "2b", 0, 0, 0.5], ["Cl", "4e", 0, 0, 0.317]], "relaxed_in": "r²SCAN+rVV10", "starting_structure": "a calculated one from the Alexandria database"}, "values": {"r²SCAN_gap_without_the_coupling_eV": 1.34, "r²SCAN_gap_with_the_coupling_eV": 1.33, "valence_top_at": "Γ", "conduction_bottom_at": "Γ", "valence_spin_splitting_meV": 0, "valence_spin_splitting_coefficient_α_eV_Å": 0, "conduction_spin_splitting_meV": 0, "conduction_spin_splitting_coefficient_α_eV_Å": 0}, "ground_state": {"method": "r²SCAN+rVV10", "program": "dft", "energy_above_hull_meV_per_atom": 21, "magnetic_order": "none"}, "notes_on_the_results": {"notes": ["Without the coupling, neither edge is a threefold level that lies clear of the other bands, so no split-off energy is given."]}, "run_times": {"this_property": ["r²SCAN single point, 2 runs (12 atoms): 7 s (25 k-points) and 7 s (100 k-points) on 4 vCPUs.", "r²SCAN single point with band energies, 2 runs (12 atoms, 25 k-points): 13 s (bands at 3 k-points) and 14 s (bands at 31 k-points) on 4 vCPUs (Intel Xeon).", "r²SCAN+SOC single point with band energies (12 atoms, 25 k-points, with a search for the band edges over many further k-points): 13 s on 16 vCPUs (Intel Xeon).", "Together these used 6.2 vCPU-minutes."]}}